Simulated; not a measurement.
{"formula": "Ca2AuZnN", "space_group": "P2_1/m", "property": "orbital make-up of the electronic states", "method": {"name": "r²SCAN, with Löwdin's projections of the states", "program": "our DFT code", "known_error": "In our tests on 61 crystals, our DFT code and VASP agreed within 0.05 eV on a centre and 1 point on a share nine times in ten, but another choice of orbitals often changes a share by 10 to 60% of itself, and typically moves a centre by 0.1 eV, or by 0.3 for an early metal's d and 0.7 for a metal's p."}, "notes": ["Our DFT code projects the states on free atoms' orbitals, made orthogonal by Löwdin's method, and our own script averages over energy, so counts and shares are approximate.", "A shell's centre is the mean energy of the middle 80% of its filled states, over all its element's atoms, and its marks are the means around their 10% and 90% points. Its count includes its share of the bonds, so a formally empty shell has one too.", "What a shell has below the lowest energy that is counted, as in the 2s bands of N, O and F, is left out, so its count can be short.", "In our tests against measurement (in arXiv:1505.05245 and arXiv:2007.11150), r²SCAN put the d states of Zn and Cd 1.6 to 3.2 eV too high.", "Energies are from the Fermi level, and states are counted down to −12 eV, or −17 for Zn 3d. A shell may have gaps between its marks, so its centre is a mean and needn't be a level. Weight in a distant band can pull a mark far out, and the centre too.", "Densities of states are of both spins, and are converged to about 5%, except beside narrow peaks and in dips. Those at the Fermi level are averaged over about 0.1 eV, so beside a steep edge they take in its tail.", "The empty d shell of Ca is projected on for the shares, and not for the counts.", "The d shell of Ca is wide enough to take in part of the neighbours' states, so its weight at the Fermi level can be too high.", "These states are calculated without spin–orbit coupling, which would split Au 5d."], "caution": "Some of these results are doubtful; see the notes after them.", "structure": {"cell": {"a": 7.33, "b": 3.638, "c": 7.796, "beta": 112.32}, "sites": [["Ca", "2e", 0.126, 0.25, 0.3722], ["Ca", "2e", 0.1991, 0.25, 0.9927], ["Au", "2e", 0.6713, 0.25, 0.2919], ["Zn", "2e", 0.5632, 0.25, 0.6438], ["N", "2e", 0.8432, 0.25, 0.8145]], "relaxed_in": "r²SCAN", "starting_structure": "a calculated one from the Alexandria database"}, "values": {"filled_shells": {"Au 5d": {"electrons_per_atom": 9.8, "centre_eV": -4.67, "lower_mark_eV": -5.2, "upper_mark_eV": -4.1}, "Zn 3d": {"electrons_per_atom": 10.0, "centre_eV": -7.47, "lower_mark_eV": -7.7, "upper_mark_eV": -6.9}, "N 2p": {"electrons_per_atom": 4.9, "centre_eV": -2.46, "lower_mark_eV": -4.2, "upper_mark_eV": -1.5}}, "states_at_the_fermi_level_per_eV_per_atom": 0.35, "mean_states_per_eV_per_atom_in_ranges_from_the_fermi_level": {"−1.5 to 0 eV": 0.25, "−0.3 to 0 eV": 0.33, "0 to 0.3 eV": 0.37, "0 to 1.5 eV": 0.32}, "shares_at_the_fermi_level_percent": {"Ca 3d": 33, "N 2p": 11, "Au 5d": 1, "Zn 3d": 1, "the rest": 54}, "states_at_the_fermi_level_per_eV_per_atom_of_its_element": {"Ca 3d": 0.29, "Au 5d": 0.025, "Zn 3d": 0.009, "N 2p": 0.19}}, "ground_state": {"method": "r²SCAN", "program": "our DFT code", "energy_above_hull_meV_per_atom": 53, "magnetic_order": "none"}, "notes_on_the_results": {"notes": ["Within 1.5 eV of the Fermi level the density of states, per eV and atom and averaged over about 0.1 eV, is highest (0.46) at +0.45 eV. It stays above half of that from −0.33 to +0.68 eV. Within 1.5 eV of the Fermi level it is lowest (0.093) at −0.65 eV.", "The rest of the states lies in shells that aren't named, such as most elements' outer s, or in no orbital, as between the atoms. At the Fermi level it is so large that the named shells are a poor description. Most metals' empty p shells aren't projected on, so their neighbours' counts and shares take in part of that weight."]}, "run_times": {"this_property": ["Our DFT code, r²SCAN single point with density of states, 2 runs (10 atoms, 300 k-points, 1,620-point k-mesh for the density of states): 32 to 36 s each on 16 vCPUs (AMD EPYC).", "Of these, the runs added for the analysis of the shells (methods run: r²SCAN) used 9.6 vCPU-minutes.", "Of these, the runs added for the analysis of the Fermi level (methods run: r²SCAN) used 8.5 vCPU-minutes.", "A calculation may also rest on runs that weren't added for it."]}}